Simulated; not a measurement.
{"formula": "Rb2Tm2NpS6", "space_group": "C2/m", "property": "relaxed structure and formation energy", "method": {"name": "r²SCAN+rVV10", "program": "Our DFT code, and our DFT code for spin–orbit coupling", "known_error": "On compounds of Pa to Cm in our tests, with or without rVV10, it missed over 50 measured formation enthalpies by 0.07 to 0.08 eV per atom and 147 volumes by 2.2% on average."}, "notes": ["A learned potential took the relaxation's first steps, and DFT finished it. No distortion of lower symmetry was looked for, except any that an order of spins or orbitals brings, so the crystal may be unstable against one.", "The values with spin–orbit coupling rest on a further run, with no atom moved and the spins started along c. All the others leave it out. With Pa to Cm we haven't tested the coupling's effect on the formation energy against measurement, and it can differ much between functionals and between programs.", "The hull is built from a list of measured and predicted phases of these elements, in the same method. Most of those were relaxed by a learned potential and then loosely by DFT, which in a few left the potential's cell as it was.", "A label such as S1 counts that element's sites, in the structure's order.", "Our list of phases has no other structure of this formula, so none was compared.", "Tm is calculated as trivalent, with its 4f electrons held in the core, so their moment and levels are left out. Its PAW file is pslibrary's, regenerated with an added f projector that was set by agreement with VASP.", "A partly filled 5f shell has several states in r²SCAN, and a calculation can end in one that is up to 0.1 eV per atom above the lowest, with another gap and another ranking of the magnetic orders.", "The moments on neptunium are the spins alone, without the orbital moment, which opposes the spin and is usually as large or larger. The real moments on neptunium, and their order, may be quite different, or they may vanish.", "Neptunium has no stable isotope, so this crystal is radioactive.", "With spin–orbit coupling a gap in r²SCAN+rVV10 is usually too narrow, so it needn't be nearer the real one than the gap without.", "r²SCAN+rVV10 can choose the wrong magnetic order, or give one to a crystal that really has none."], "values": {"formation_energy_eV_per_atom": -2.09, "energy_above_hull_meV_per_atom": 0, "band_gap_eV": 1.52, "gap_is_direct": false, "least_direct_gap_eV": 1.54, "density_g_per_cm3": 4.95, "volume_Å3_per_atom": 28.59, "magnetic_order_without_4f_moments": "antiferromagnetic", "kind_of_order_is_decided_in_this_method": true, "net_moment_without_4f_moments_μB_per_formula_unit": 0.0, "formation_energy_with_spin_orbit_eV_per_atom": -2.087, "band_gap_with_spin_orbit_eV": 1.38, "dimensions_of_bonding": 3, "is_polar": false, "nearest_neighbours_Å": {"Np–S": 2.7, "Tm–S": 2.7, "Rb–S": 3.32}, "neighbours": {"Rb": "6 S (2 at 3.32 and 4 at 3.33 Å)", "Tm": "6 S (2 at 2.70 and 4 at 2.71 Å) [TmS₆ octahedron, angles 86 to 94°]", "Np": "6 S (2 at 2.70 and 4 at 2.71 Å) [NpS₆ octahedron, angles 86 to 94°]", "S1": "1 Np at 2.70 Å, 2 Tm at 2.71 Å and 2 Rb at 3.33 Å", "S2": "2 Tm at 2.70 and 2.71 Å, 1 Np at 2.71 Å and 2 Rb at 3.32 and 3.33 Å"}, "shortest_distances_of_other_pairs_Å": {"Rb–Rb": 3.94, "Tm–Tm": 3.95, "Tm–Np": 3.95}, "lowest_mixture_of_other_formulas": [{"formula": "RbTmS2", "space_group": "R-3m", "share_of_atoms": 0.671, "formation_energy_eV_per_atom": -2.176, "structure_is_from": "the Materials Project"}, {"formula": "Np3S5", "space_group": "Pnma", "share_of_atoms": 0.168, "formation_energy_eV_per_atom": -2.07, "structure_is_from": "the Materials Project"}, {"formula": "RbNp2S6", "space_group": "Immm", "share_of_atoms": 0.126, "formation_energy_eV_per_atom": -1.56, "structure_is_from": "OQMD"}, {"formula": "Tm2S3", "space_group": "Ia-3", "share_of_atoms": 0.035, "formation_energy_eV_per_atom": -2.406, "structure_is_from": "the Materials Project"}], "energy_above_that_mixture_meV_per_atom": -1}, "structure": {"cell": {"a": 6.842, "b": 11.863, "c": 8.086, "beta": 106.58}, "sites": [["Rb", "4g", 0, 0.1679, 0], ["Tm", "4h", 0, 0.3336, 0.5], ["Np", "2c", 0, 0, 0.5], ["S", "4i", 0.2694, 0, 0.3125], ["S", "8j", 0.2291, 0.1669, 0.6874]], "relaxed_in": "r²SCAN+rVV10", "before_relaxation": {"source": "a calculated one from the Alexandria database", "space_group": "C2/m", "cell": {"a": 6.907, "b": 11.962, "c": 8.205, "beta": 106.58}, "sites": [["Rb", "4g", 0, 0.1683, 0], ["Tm", "4h", 0, 0.3336, 0.5], ["Np", "2c", 0, 0, 0.5], ["S", "4i", 0.2678, 0, 0.3155], ["S", "8j", 0.2274, 0.1664, 0.6847]]}}, "notes_on_the_results": {"notes": ["Through its 6 S, Tm shares edges with 3 Tm and 3 Np. Through its 6 S, Np shares edges with 6 Tm. That count leaves out Rb.", "The formation energy is relative to bcc Rb, hcp Tm (with weak ferromagnetic 5d moments in r²SCAN+rVV10; another order or stacking of that metal may lie slightly lower), α-Np and orthorhombic S₈.", "Formation energies here have false steps from one lanthanide to the next. The energy above the hull mostly cancels these steps. These calculations overstate the lanthanides' contraction. In our r²SCAN tests against measured cells, insulators' volumes were typically 2% too large with Pr or Nd and 1 to 2% too small with Dy to Tm, against 0.5% too large with Y, La or Lu. Tm's empty 4f level may really lie below the conduction band, and narrow the gap.", "Its gap is called direct or indirect in the zone of the magnetic cell, which is twice as large as the crystal's primitive cell and folds its bands. r²SCAN puts the filled 5f levels of neptunium too high and the empty ones too low, so the real gap may be much wider than r²SCAN's.", "The earlier builds can't add it with PAW files that hold 4f electrons in the core. The runs started from the ground state's moments, but not from its filling of the f orbitals, and may have ended in another. The two runs' gaps are 1.45 eV with the coupling and 1.60 eV without it, and the gap that is given adds that change to the ground state's own. The run with the coupling was started afresh, and also from the state without it. The starts ended within 0.1 meV per atom of each other, and the first is given. The spins' common axis was held where it started, and another may be lower in energy."]}, "run_times": {"relaxation_and_ground_state": ["The learned potential PET-OMat, first guess at the structure, which DFT may not use (11 atoms): 9 s on 4 vCPUs (AMD EPYC).", "Our DFT code, r²SCAN+rVV10 single point, 6 runs (11 atoms): from 19 s (3×3×3 k-mesh, light settings) to 5.4 min (30 k-points, spin-polarised) on 4 vCPUs (Intel Xeon), summing to 13 min.", "Our DFT code, r²SCAN+rVV10 single point, 8 runs (spin-polarised): from 43 s (22 atoms, 12 k-points, light settings) to 11 min (22 atoms, 80 k-points) on 16 vCPUs (Intel Xeon), summing to 24 min.", "Our DFT code, r²SCAN+rVV10 relaxation (11 atoms, 30 k-points, spin-polarised, 6 steps): 2.0 min on 16 vCPUs (Intel Xeon).", "Our DFT code, r²SCAN+rVV10 single point with band energies, 2 runs (22 atoms, 80 k-points, spin-polarised): 9.1 min (bands at 39 k-points) and 12 min (bands at 60 k-points) on 16 vCPUs (Intel Xeon).", "Our DFT code, r²SCAN+rVV10 single point with band energies (22 atoms, 12 k-points, bands at 12 k-points, spin-polarised): 59 s on 16 vCPUs (Intel Xeon).", "Our DFT code, r²SCAN+rVV10+SOC single point with band energies, 2 runs (22 atoms, 12 k-points, bands at 12 k-points, with a search for the band edges over many further k-points): 3.2 min and 4.3 min (after an SCF without the coupling) on 16 vCPUs (Intel Xeon).", "Together these used 16 vCPU-hours."]}}